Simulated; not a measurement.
{"formula": "K3LiPa2S6", "space_group": "C2/m", "property": "effective masses", "method": {"name": "r²SCAN+rVV10 without spin–orbit coupling or phonons, as the bare bands' conductivity masses, averaged over each edge's carriers at 300 K", "program": "The DFT code and BoltzTraP2 26.3.1"}, "notes": ["A carrier's mass is the harmonic mean over directions.", "The distance to the next band is the least at one k-point, among the states within 0.1 eV of the edge.", "The moments are held in their order, which a real crystal may have lost at 300 K. Another order, even of nearly the same energy, can halve or double a heavy mass.", "Values are capped at 50 mₑ. A heavier mass is only rough, and the interpolation's noise can make it far too light.", "In reality an actinide's 5f bands are much changed by spin–orbit coupling and by correlation, which are left out, so the figures for any edge that is made of them are only a rough guide.", "Coordinates of k are in the reciprocal axes of the conventional cell.", "The remaining notes are on the crystal's structure and ground state.", "Few compounds of Pa have been made, so a missing competing phase is likelier than usual.", "A partly filled 5f shell has several states in r²SCAN, and a calculation can end in one that is up to 0.1 eV per atom above the lowest, with another gap and another ranking of the magnetic orders.", "r²SCAN puts the filled 5f levels of protactinium too high and the empty ones too low, so the real gap may be much wider than r²SCAN's.", "With spin–orbit coupling a gap in r²SCAN+rVV10 is usually too narrow, so it needn't be nearer the real one than the gap without.", "r²SCAN+rVV10 can choose the wrong magnetic order, or give one to a crystal that really has none."], "caution": "Some of these results are doubtful; see the notes after them.", "values": {"electron_mass_mₑ": 5.5, "electron_masses_by_direction_mₑ": {"at 8° from the normal to the ab plane": 3.5, "at 8° from a": 6.7, "along b": 9.1}, "electron_density_of_states_mass_mₑ": 7.5, "effective_density_of_conduction_states_at_300_K_per_cm3": 5.1e+20, "conduction_bottom_at": "zone-boundary point k = (0.5, 0.5, −0.5)", "distance_to_the_next_conduction_band_of_its_spin_eV": 0.01, "hole_mass_mₑ": "over 50", "hole_masses_by_direction_mₑ": {"at 9° from the normal to the ab plane": "over 50", "at 9° from a": "over 50", "along b": "over 50"}, "hole_density_of_states_mass_mₑ": 29, "effective_density_of_valence_states_at_300_K_per_cm3": 3.9e+21, "valence_top_at": "zone-boundary point k = (0, 1, 0)", "distance_to_the_next_valence_band_of_its_spin_eV": 2.4}, "structure": {"cell": {"a": 7.065, "b": 12.243, "c": 7.601, "beta": 107.89}, "sites": [["K", "2a", 0, 0, 0], ["K", "4g", 0, 0.3402, 0], ["Li", "2d", 0, 0.5, 0.5], ["Pa", "4h", 0, 0.1672, 0.5], ["S", "4i", 0.2235, 0, 0.7026], ["S", "8j", 0.2417, 0.3269, 0.7064]], "relaxed_in": "r²SCAN+rVV10", "starting_structure": "a calculated one from the Alexandria database"}, "ground_state": {"method": "r²SCAN+rVV10", "program": "dft", "energy_above_hull_meV_per_atom": 8, "magnetic_order": "antiferromagnetic"}, "notes_on_the_results": {"notes": ["Holes, whose edge lies at the zone-boundary point k = (0, 1, 0): 140 mₑ at 9° from the normal to the ab plane, 850 at 9° from a and 1900 along b, with a harmonic mean of 340. Their density-of-states mass, with all bands and valleys, is 29.1 mₑ. At the edge's own wavevector, the next band of its spin lies 2.43 eV lower. Among the states within 0.1 eV of the edge, that vertical distance falls to about 2.40 eV.", "HSE06 puts the conduction bottom at zone-boundary point k = (0, 1, 0), so the electrons' masses may differ from these.", "The gap of these bands, 0.78 eV, is well under HSE06's, 2.21, so their edges may be other states than the real ones, or have other shapes.", "The remaining notes are on the crystal's structure and ground state.", "The ground state's moments on protactinium are the spins alone, without the orbital moments that spin–orbit coupling brings. The real moments on protactinium, and their order, may be quite different, or they may vanish."], "on_the_method": {"known_error": "We have no test on magnets or on bands as narrow as its electrons' and holes', whose masses depend strongly on the functional, and whose real carriers often hop as small polarons."}}, "run_times": {"this_property": ["r²SCAN+rVV10 single point with band energies, 5 runs (12 atoms, 135 k-points, spin-polarised): from 33 s (bands at 71 k-points) to 80 s (bands at 320 k-points) on 16 vCPUs (Intel Xeon), summing to 4.3 min.", "BoltzTraP2, band interpolation and Boltzmann transport (12 atoms, 10 bands, 382 irreducible k-points): 9 s on 4 vCPUs (AMD EPYC).", "Together these used 70 vCPU-minutes."]}}